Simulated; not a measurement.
{"formula": "ZrTi2CuN", "space_group": "P4/mmm", "property": "orbital make-up of the electronic states", "method": {"name": "r²SCAN, with Löwdin's projections of the states", "program": "our DFT code", "known_error": "In our tests on 61 crystals, our DFT code and VASP agreed within 0.05 eV on a centre and 1 point on a share nine times in ten, but another choice of orbitals often changes a share by 10 to 60% of itself, and typically moves a centre by 0.1 eV, or by 0.3 for an early metal's d and 0.7 for a metal's p."}, "notes": ["Our DFT code projects the states on free atoms' orbitals, made orthogonal by Löwdin's method, and our own script averages over energy, so counts and shares are approximate.", "A shell's centre is the mean energy of the middle 80% of its filled states, over all its element's atoms, and its marks are the means around their 10% and 90% points. Its count includes its share of the bonds, so a formally empty shell has one too.", "What a shell has below the lowest energy that is counted, as in the 2s bands of N, O and F, is left out, so its count can be short.", "Energies are from the Fermi level, and states are counted down to −12 eV. A shell may have gaps between its marks, so its centre is a mean and needn't be a level. Weight in a distant band can pull a mark far out, and the centre too.", "Densities of states are of both spins, and are converged to about 5%, except beside narrow peaks and in dips. Those at the Fermi level are averaged over about 0.1 eV, so beside a steep edge they take in its tail.", "The rest of the states lies in shells that aren't named, such as most elements' outer s, or in no orbital, as between the atoms. Most metals' empty p shells aren't projected on, so their neighbours' counts and shares take in part of that weight."], "caution": "The crystal's structure or ground state is in some doubt; see the notes after the results.", "structure": {"cell": {"a": 4.068, "c": 4.432}, "sites": [["Zr", "1a", 0, 0, 0], ["Ti", "2e", 0, 0.5, 0.5], ["Cu", "1c", 0.5, 0.5, 0], ["N", "1b", 0, 0, 0.5]], "relaxed_in": "r²SCAN", "starting_structure": "a calculated one from the Alexandria database"}, "values": {"filled_shells": {"Zr 4d": {"electrons_per_atom": 3.0, "centre_eV": -2.13, "lower_mark_eV": -5.5, "upper_mark_eV": -0.4}, "Ti 3d": {"electrons_per_atom": 2.8, "centre_eV": -1.75, "lower_mark_eV": -5.4, "upper_mark_eV": -0.3}, "Cu 3d": {"electrons_per_atom": 9.6, "centre_eV": -2.98, "lower_mark_eV": -3.3, "upper_mark_eV": -2.4}, "N 2p": {"electrons_per_atom": 4.1, "centre_eV": -5.36, "lower_mark_eV": -6.6, "upper_mark_eV": -3.9}}, "states_at_the_fermi_level_per_eV_per_atom": 0.5, "mean_states_per_eV_per_atom_in_ranges_from_the_fermi_level": {"−1.5 to 0 eV": 0.83, "−0.3 to 0 eV": 0.66, "0 to 0.3 eV": 0.49, "0 to 1.5 eV": 0.78}, "shares_at_the_fermi_level_percent": {"Ti 3d": 64, "Zr 4d": 22, "Cu 3d": 5, "N 2p": 1, "the rest": 8}, "states_at_the_fermi_level_per_eV_per_atom_of_its_element": {"Zr 4d": 0.54, "Ti 3d": 0.8, "Cu 3d": 0.12, "N 2p": 0.03}}, "ground_state": {"method": "r²SCAN", "program": "our DFT code", "energy_above_hull_meV_per_atom": 91, "magnetic_order": "antiferromagnetic"}, "notes_on_the_results": {"notes": ["Within 1.5 eV of the Fermi level the density of states, per eV and atom and averaged over about 0.1 eV, is highest (1.22) at −0.80 eV. It stays above half of that from −1.53 to −0.08 eV, which reaches beyond those 1.5 eV. Within 1.5 eV of the Fermi level it is lowest (0.48) at +0.15 eV.", "The remaining notes are on the crystal's structure and ground state.", "DFT often gives a metal weak moments that the real one lacks, so this one's may not be real."]}, "run_times": {"this_property": ["Our DFT code, r²SCAN single point with density of states (10 atoms, 324 k-points, 2,048-point k-mesh for the density of states, spin-polarised): 22 s on 16 vCPUs (AMD EPYC)."]}}